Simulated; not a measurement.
{"formula": "Li3SrCuN2", "space_group": "I4_1md", "property": "electric field gradients and quadrupole couplings", "method": {"name": "r²SCAN", "program": "dft", "known_error": "In our tests on 74 crystals, 83 quadrupole couplings of various elements lay typically 10% from the measured ones, and within 25% four times in five, though small ones can be far off."}, "notes": ["The gradients are for atoms at rest. Vzz is the tensor's principal value of largest size. A coupling is the size of eQVzz/h, for the isotope's tabulated quadrupole moment Q (Stone, IAEA, INDC(NDS)-0833, 2021). A site's number counts its element's sites in the structure's order."], "caution": "Some of these results are doubtful; see the notes after them.", "values": {"sites": {"Li1": {"Vzz_1e21_V_per_m2": 0.34, "asymmetry": 0.8, "isotope": "7Li", "quadrupole_coupling_size_MHz": 0.328, "highest_NQR_line_MHz": 0.181}, "Li2": {"Vzz_1e21_V_per_m2": 0.3, "asymmetry": 0.05, "isotope": "7Li", "quadrupole_coupling_size_MHz": 0.293, "highest_NQR_line_MHz": 0.146}, "Li3": {"Vzz_1e21_V_per_m2": -0.74, "asymmetry": 0.04, "isotope": "7Li", "quadrupole_coupling_size_MHz": 0.715, "highest_NQR_line_MHz": 0.358}, "Sr": {"Vzz_1e21_V_per_m2": -9.08, "asymmetry": 0.6, "isotope": "87Sr", "quadrupole_coupling_size_MHz": 67.0, "highest_NQR_line_MHz": 10.8}, "Cu": {"Vzz_1e21_V_per_m2": -8.86, "asymmetry": 0.1, "Vzz_axis": "at right angles to c (towards a neighbouring N)", "isotope": "63Cu", "quadrupole_coupling_size_MHz": 47.1, "highest_NQR_line_MHz": 23.6}, "N1": {"Vzz_1e21_V_per_m2": -0.76, "asymmetry": 0.28, "isotope": "14N", "quadrupole_coupling_size_MHz": 0.376, "highest_NQR_line_MHz": 0.308}, "N2": {"Vzz_1e21_V_per_m2": 3.75, "asymmetry": 0.46, "isotope": "14N", "quadrupole_coupling_size_MHz": 1.85, "highest_NQR_line_MHz": 1.6}}}, "structure": {"cell": {"a": 3.716, "c": 27.363}, "sites": [["Li", "4a", 0, 0, 0], ["Li", "4a", 0, 0, 0.2058], ["Li", "4a", 0, 0, 0.5262], ["Sr", "4a", 0, 0, 0.101], ["Cu", "4a", 0, 0, 0.6746], ["N", "4a", 0, 0, 0.2839], ["N", "4a", 0, 0, 0.9214]], "relaxed_in": "r²SCAN", "starting_structure": "a calculated one, made by putting other elements into a structure from the Materials Project or the Crystallography Open Database and relaxing it with the learned potential PET-OMat"}, "ground_state": {"method": "r²SCAN", "program": "dft", "energy_above_hull_meV_per_atom": 18, "magnetic_order": "none"}, "notes_on_the_results": {"notes": ["Among the atoms of Cu, Vzz lies along 2 different directions.", "By Löwdin's projections, Cu's d orbitals hold 9.62 electrons, and dxy + dx²−y² − (dxz + dyz)/2 − dz² is +0.29, with z along the axis of Vzz. These counts move charge from anions to cations, so they compare only between sites with like neighbours, and to about 0.03 electron. A positive imbalance makes Vzz more positive, but uneven p orbitals, which aren't counted, often outweigh it.", "Where the asymmetry is near 1, Vzz's sign and axis say little.", "The remaining notes are on the crystal's structure and ground state.", "At its size, the gap in r²SCAN is typically 20 to 40% too narrow, by our tests, and can be under half the real one."]}, "run_times": {"this_property": ["r²SCAN single point with electric field gradients (14 atoms, 200 k-points): 18 s on 4 vCPUs (Intel Xeon).", "r²SCAN single point (14 atoms, 200 k-points): 19 s on 4 vCPUs (Intel Xeon).", "Together these used 2.5 vCPU-minutes."]}}